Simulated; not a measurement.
{"formula": "Sc6Sn2O", "space_group": "Fm-3m", "property": "electric field gradients and quadrupole couplings", "method": {"name": "r²SCAN", "program": "dft", "known_error": "In our tests on 74 crystals, none a known magnet or with a U, 83 quadrupole couplings lay typically 10% from the measured ones, but small ones can be far off, and in four salts with nearly degenerate d orbitals Fe's Mössbauer splittings were mostly 1.6 to 3 times too large."}, "notes": ["The gradients are for atoms at rest. Vzz is the tensor's principal value of largest size. A coupling is the size of eQVzz/h, for the isotope's tabulated quadrupole moment Q (Stone, IAEA, INDC(NDS)-0833, 2021).", "Spin–orbit coupling is left out, which can move the gradients at and beside Sn. In our tests it moved some heavy elements' by next to nothing, and Bi's in Bi₂Se₃ by over half.", "The gradients are those of the magnetic state, whose order, uneven filling of the orbitals or slight distortion can give a site a gradient or an asymmetry that the structure's symmetry forbids. Where it makes a site's atoms differ, the largest is given. An NQR line leaves out the hyperfine field of that order, which would split it.", "The remaining notes are on the crystal's structure and ground state.", "r²SCAN can give a metal moments that are too large, or that the real one lacks, and can choose the wrong order."], "caution": "The crystal's structure or ground state is in some doubt; see the notes after the results.", "structure": {"cell": {"a": 8.956}, "sites": [["Sc", "24e", 0.2514, 0, 0], ["Sn", "8c", 0.25, 0.25, 0.25], ["O", "4a", 0, 0, 0]], "relaxed_in": "r²SCAN", "starting_structure": "a calculated one from the Alexandria database"}, "values": {"sites": {"Sc": {"Vzz_1e21_V_per_m2": -3.54, "asymmetry": 0.0, "Vzz_axis": "along ⟨100⟩ (towards a neighbouring O)", "isotope": "45Sc", "quadrupole_coupling_size_MHz": 18.8, "highest_NQR_line_MHz": 4.03}, "Sn": {"Vzz_1e21_V_per_m2": 0.0}, "O": {"Vzz_1e21_V_per_m2": 0.0}}}, "ground_state": {"method": "r²SCAN", "program": "dft", "energy_above_hull_meV_per_atom": 47, "magnetic_order": "ferromagnetic"}, "notes_on_the_results": {"notes": ["Among the atoms of Sc, Vzz lies along 3 different directions.", "The remaining notes are on the crystal's structure and ground state.", "Another structure of this formula, one from Alexandria in space group P-3m1, lies 41 meV per atom below the crystal."]}, "run_times": {"this_property": ["r²SCAN single point with electric field gradients (9 atoms, 13×13×13 k-mesh, spin-polarised): 19 s on 16 vCPUs (AMD EPYC).", "r²SCAN single point with electric field gradients (9 atoms, 1,024 k-points, spin-polarised): 38 s on 4 vCPUs (AMD EPYC).", "Together these used 7.6 vCPU-minutes."]}}